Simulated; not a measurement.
{"material": "amorphous Zn₅₂Ga₂₈Sn₁₁Al₉ oxide", "family": "amorphous oxide semiconductors", "design": {"base": "Zn", "second": "Al", "second_percent": 9, "third": "Ga", "third_percent": 28, "fourth": "Sn", "fourth_percent": 11}, "nominal_atomic_percent": {"Al": 3.92, "Ga": 12.2, "O": 56.43, "Sn": 4.79, "Zn": 22.66}, "method": "One cell of this glass, which learned potentials quenched from the melt and DFT then relaxed. One cell's values scatter about the glass's. Springs kept the hot anions from pairing. So fast a quench leaves more disorder than a real glass has, and the composition may really crystallise or unmix. VASP then calculated the cells in r²SCAN+rVV10 at one k-point, without spin. A cell counts as relaxed if no force is over 0.15 eV/Å. A learned potential proposes how the ions follow a strain or a field, and directions in which it slides are pinned. That can leave one cell's modulus a fifth too high. The moduli are Voigt's averages, an upper bound. Neighbours are counted within 1.32 times the cation's usual distance to its three nearest anions, and their means are over the cations. The mean bond length averages each kind of bond's median. The formation energy is from the elements' crystals and molecules, whose runs had their own cutoff and k-meshes, with no correction. The electrons' responses are plain r²SCAN's. ε∞ is from our DFT code, by perturbation theory on a 3×3×3 mesh, with the cells as VASP had relaxed them. The ions' part of κ is VASP's, with Born charges from a finite field at one k-point. The spectrum is VASP's, of independent electrons on a 3×3×3 mesh, with the empty bands raised by HSE06's shift. Tauc's line is fitted where α is 30,000 to 200,000 per cm, and no gap is given where it ends well below the cells' lowest transitions. The index is at 633 nm, from our DFT code's ε∞, with that spectrum's dispersion.", "check_against_measurements": {"summary": "Against measurements on dense films and bulk glasses of oxides and oxynitrides, this method's mean error, and its root-mean-square error in a change, were: density 1% low and 5% (45 cases); Young's modulus 18% low and 21% (29 cases); index 1% high and 3% (34 cases); dielectric constant κ 3% low and 37% (76 cases); Tauc gap 13% low and 23% (31 cases, and 1 with no value). Over amorphous materials of all sorts, they were 1% high and 2% for 50 bond lengths, and 1% high and 13% for 53 coordination numbers. No formation energy or thermal conductivity was compared. Those cases had ε∞ from VASP's finite field at one k-point, so the index and κ with our DFT code's ε∞ haven't been compared with measurements.", "properties": {"density": {"bar": "met", "least_change_taken_as_resolved": "12%"}, "Young's modulus": {"bar": "missed, with an error in a change of 21% (23% among films), against a bar of 11% and 64% for predicting no change", "least_change_taken_as_resolved": "26%"}, "refractive index": {"bar": "missed, with an error in a change of 4.1% among films, against a bar of 3.5% and 19% for predicting no change", "least_change_taken_as_resolved": "7%"}, "dielectric constant κ": {"bar": "missed, with an error in a change of 37% (45% among films), against a bar of 15% and 90% for predicting no change", "least_change_taken_as_resolved": "57%"}, "mean bond length": {"bar": "missed, with an error in a change of 2.7% among films, against a bar of 2% and 22% for predicting no change", "least_change_taken_as_resolved": "4%"}, "mean coordination number": {"bar": "missed, with an error in a change of 13% (15% among films), against a bar of 10% and 69% for predicting no change", "least_change_taken_as_resolved": "17%"}}}, "atoms_in_the_cell": {"Al": 4, "Ga": 12, "O": 56, "Sn": 5, "Zn": 22}, "density_g_per_cm3": 5.514, "youngs_modulus_gpa": 119.076, "mean_coordination": 4.581, "mean_bond_length_angstrom": 1.961, "formation_energy_ev_per_atom": -1.895, "static_dielectric_constant": 12.67, "refractive_index": 2.009, "bulk_modulus_gpa": 111.237, "shear_modulus_gpa": 45.05, "electronic_dielectric_constant": 3.884, "hse06_gap_between_levels_at_gamma_ev": 2.843, "failures": [], "structure_from_the_learned_potential": {"cubic_cell_side_angstrom": 10.584, "positions_angstrom": {"Al": [[1.886, 6.547, 7.763], [6.836, 2.674, 1.645], [8.323, 0.678, 5.031], [1.149, 4.855, 3.083]], "Ga": [[6.855, 7.613, 6.856], [5.038, 0.129, 2.498], [5.05, 1.173, 10.054], [9.373, 7.414, 2.621], [6.726, 8.685, 4.156], [4.136, 7.539, 2.358], [9.715, 1.727, 1.784], [6.167, 4.19, 9.694], [6.778, 2.02, 7.403], [3.224, 9.33, 0.042], [1.741, 3.94, 5.958], [0.15, 4.449, 9.01]], "O": [[3.901, 0.789, 3.746], [5.401, 8.92, 2.837], [2.728, 3.016, 4.512], [5.885, 3.996, 2.334], [4.823, 6.32, 3.552], [9.094, 4.115, 8.343], [9.208, 1.227, 3.566], [0.478, 3.218, 3.005], [7.797, 6.395, 2.201], [10.468, 8.214, 1.259], [3.591, 6.329, 7.203], [6.587, 1.034, 2.205], [5.235, 1.463, 6.387], [7.197, 7.03, 4.918], [8.533, 3.154, 1.566], [1.188, 7.979, 7.009], [10.481, 5.845, 2.301], [3.541, 1.77, 9.249], [6.096, 2.599, 0.051], [4.403, 10.564, 0.747], [4.965, 7.135, 0.617], [7.985, 2.18, 5.866], [2.397, 5.405, 1.891], [2.921, 8.112, 4.261], [6.154, 3.661, 7.962], [8.331, 1.433, 8.324], [5.375, 8.432, 5.919], [9.014, 0.482, 0.523], [10.151, 7.705, 4.362], [8.51, 4.734, 4.369], [3.851, 8.751, 8.971], [6.861, 10.369, 4.842], [1.367, 5.364, 4.763], [1.282, 3.23, 9.664], [6.057, 0.471, 8.729], [7.411, 5.4, 10.299], [7.255, 9.0, 0.027], [9.806, 9.45, 8.918], [8.363, 9.005, 3.059], [0.283, 2.705, 5.977], [1.27, 0.193, 4.062], [6.111, 6.509, 8.17], [1.764, 10.194, 9.889], [2.424, 0.127, 6.62], [0.836, 1.051, 1.488], [3.182, 2.501, 1.503], [5.586, 4.248, 5.143], [8.719, 6.959, 7.112], [9.667, 10.296, 5.802], [7.446, 9.284, 7.407], [1.01, 5.091, 7.453], [2.655, 8.163, 1.366], [3.206, 3.52, 7.077], [10.308, 5.735, 10.279], [4.396, 4.818, 9.907], [2.239, 6.631, 9.528]], "Sn": [[2.049, 1.805, 3.021], [4.39, 6.827, 9.255], [1.186, 6.707, 0.765], [6.62, 5.307, 3.752], [7.97, 10.228, 9.163]], "Zn": [[3.023, 3.719, 9.053], [1.965, 1.636, 10.549], [2.072, 9.457, 8.067], [6.904, 7.193, 0.596], [10.567, 9.824, 0.116], [0.73, 0.812, 5.899], [4.001, 4.26, 1.578], [9.7, 8.749, 7.134], [3.525, 1.558, 7.318], [7.731, 10.066, 1.585], [1.336, 7.333, 4.998], [4.165, 7.05, 5.337], [8.241, 5.807, 8.573], [9.506, 3.109, 4.382], [2.958, 9.94, 4.798], [5.807, 10.191, 6.607], [4.87, 4.675, 6.866], [8.956, 4.999, 1.055], [9.413, 2.603, 7.266], [4.617, 2.575, 4.835], [10.184, 9.723, 3.908], [9.108, 6.266, 5.343]]}}, "structure_relaxed_by_dft": {"cubic_cell_side_angstrom": 10.526, "positions_angstrom": {"Al": [[1.814, 6.5, 7.703], [6.816, 2.681, 1.627], [8.261, 0.668, 4.986], [1.141, 4.823, 3.034]], "Ga": [[6.828, 7.473, 6.839], [5.041, 0.122, 2.49], [5.053, 1.198, 9.996], [9.291, 7.38, 2.629], [6.656, 8.623, 4.182], [4.03, 7.503, 2.398], [9.709, 1.745, 1.759], [6.211, 4.221, 9.591], [6.737, 1.969, 7.328], [3.243, 9.274, 0.023], [1.726, 3.925, 5.914], [0.145, 4.365, 8.992]], "O": [[3.894, 0.792, 3.727], [5.362, 8.851, 2.83], [2.714, 3.021, 4.476], [5.868, 3.996, 2.306], [4.778, 6.261, 3.551], [8.98, 4.044, 8.426], [9.166, 1.193, 3.521], [0.482, 3.18, 2.936], [7.709, 6.38, 2.228], [10.364, 8.196, 1.266], [3.496, 6.279, 7.128], [6.575, 1.055, 2.212], [5.185, 1.414, 6.337], [7.179, 6.961, 4.926], [8.508, 3.158, 1.546], [1.154, 7.938, 6.936], [10.406, 5.802, 2.243], [3.532, 1.775, 9.191], [6.118, 2.614, 0.024], [4.399, 10.522, 0.74], [4.862, 7.159, 0.615], [7.929, 2.196, 5.778], [2.388, 5.423, 1.867], [2.916, 8.063, 4.18], [6.088, 3.579, 7.912], [8.328, 1.353, 8.187], [5.33, 8.346, 5.896], [8.973, 0.51, 0.482], [10.083, 7.655, 4.35], [8.486, 4.701, 4.314], [3.853, 8.707, 8.872], [6.79, 10.315, 4.853], [1.316, 5.343, 4.717], [1.322, 3.283, 9.769], [6.033, 0.446, 8.665], [7.381, 5.469, 10.264], [7.195, 8.979, 0.057], [9.761, 9.307, 8.89], [8.302, 8.974, 3.076], [0.272, 2.686, 5.94], [1.282, 0.178, 4.031], [5.987, 6.353, 8.077], [1.773, 10.139, 9.807], [2.417, 0.115, 6.572], [0.868, 0.996, 1.469], [3.206, 2.498, 1.493], [5.575, 4.198, 5.124], [8.714, 6.872, 7.101], [9.601, 10.238, 5.756], [7.399, 9.147, 7.402], [0.924, 5.044, 7.406], [2.577, 8.166, 1.358], [3.169, 3.519, 7.057], [10.197, 5.787, 10.137], [4.402, 4.799, 9.9], [2.201, 6.603, 9.459]], "Sn": [[2.075, 1.784, 2.994], [4.337, 6.782, 9.196], [1.149, 6.712, 0.746], [6.581, 5.273, 3.745], [7.951, 10.149, 9.118]], "Zn": [[3.041, 3.712, 9.022], [2.001, 1.603, 10.493], [2.06, 9.389, 8.006], [6.797, 7.205, 0.657], [0.016, 9.799, 0.125], [0.719, 0.797, 5.864], [4.0, 4.274, 1.505], [9.632, 8.702, 7.064], [3.493, 1.561, 7.267], [7.724, 10.041, 1.6], [1.33, 7.315, 4.948], [4.11, 6.972, 5.318], [8.482, 5.914, 8.717], [9.452, 3.075, 4.337], [2.974, 9.884, 4.783], [5.736, 10.078, 6.647], [4.872, 4.669, 6.837], [8.869, 5.002, 1.081], [9.32, 2.661, 7.191], [4.609, 2.539, 4.79], [10.136, 9.686, 3.845], [9.111, 6.174, 5.346]]}}, "run_times": ["r²SCAN response to a field in our DFT code, 4 runs (96 to 101 atoms): 25 to 32 s each on one H100."]}